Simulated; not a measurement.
{"formula": "VOF3", "space_group": "P2_1/c", "property": "relaxed structure and formation energy", "method": {"name": "r²SCAN+rVV10", "program": "dft", "known_error": "On layered crystals in our tests, it missed measured formation enthalpies by 0.08 eV per atom and volumes by 1.9% on average; but in 131 F-rich crystals, r²SCAN+rVV10, mostly without a U, made every volume smaller than the measured one, by 6% on average. Its competing phases and elements may have used one too. Put on one zero, their energies agreed within 0.13 meV per atom in nine of ten, but about one magnetic run in fifty ended in another state."}, "notes": ["The hull is built from a list of measured and predicted phases of these elements, in the same method. Most of those were relaxed by a learned potential and then loosely by DFT, which in a few left the potential's cell as it was.", "In our tests the cohesive energies of 22 transition metals missed by 0.4 eV per atom on average, and a compound carries its elements' errors in proportion.", "A label such as F1 counts that element's sites, in the structure's order.", "The formation energy is relative to bcc V, O₂ molecules and F₂ molecules.", "In our tests on thirteen oxides of pentavalent V, the gap in r²SCAN was from 13% narrower than the measured one to 30% wider, and more often wider."], "values": {"formation_energy_eV_per_atom": -2.891, "energy_above_hull_meV_per_atom": 0, "cohesive_energy_eV_per_atom": 4.98, "band_gap_eV": 3.79, "gap_is_direct": false, "least_direct_gap_eV": 3.82, "density_g_per_cm3": 3.25, "volume_Å3_per_atom": 12.66, "magnetic_order": "none", "dimensions_of_bonding": 2, "is_polar": false, "nearest_neighbours_Å": {"V–O": 1.55, "V–F": 1.72}, "neighbours": {"V": "1 O at 1.55 Å and 5 F (4 at 1.72 to 1.97 and 1 at 2.37 Å) [VOF₅ octahedron, uneven bonds, angles 73 to 104°]", "O": "1 V at 1.55 Å", "F1": "2 V at 1.78 and 2.37 Å (139° apart)", "F2": "2 V at 1.92 and 1.97 Å (107° apart)", "F3": "1 V at 1.72 Å"}, "shortest_distances_of_other_pairs_Å": {"V–V": 3.13}, "lowest_mixture_of_other_formulas": [{"formula": "V6O5F19", "space_group": "P1", "share_of_atoms": 0.857, "formation_energy_eV_per_atom": -2.917, "structure_is_from": "the Materials Project"}, {"formula": "V2O3F4", "space_group": "C2/c", "share_of_atoms": 0.129, "formation_energy_eV_per_atom": -2.801, "structure_is_from": "our own calculations"}, {"formula": "O2", "space_group": "C2/m", "share_of_atoms": 0.014, "formation_energy_eV_per_atom": -0.068, "structure_is_from": "the Materials Project"}], "energy_above_that_mixture_meV_per_atom": -29}, "measured": ["Measured at 183 K: a = 5.569 Å, b = 5.007 Å, c = 9.341 Å and β = 91.32° (Supeł et al., Inorganic Chemistry, 2007; COD 4339753). The relaxed volume is 2.8% smaller. In the measured cell, the relaxed fractional coordinates put every atom within 0.08 Å of its measured place.", "Measured on VOF3 (phase not stated): density 2.459 g/cm³ (293 K, pycnometry).", "Measured: volume 13.02 Å³/atom (183 K, diffraction)."], "structure": {"cell": {"a": 5.483, "b": 4.991, "c": 9.255, "beta": 91.19}, "sites": [["V", "4e", 0.1746, 0.0836, 0.3758], ["O", "4e", 0.3029, 0.1664, 0.9406], ["F", "4e", 0.0478, 0.2066, 0.2102], ["F", "4e", 0.1537, 0.6365, 0.0458], ["F", "4e", 0.4105, 0.6105, 0.8146]], "relaxed_in": "r²SCAN+rVV10", "before_relaxation": {"source": "a measured one from the Crystallography Open Database", "space_group": "P2_1/c", "cell": {"a": 5.569, "b": 5.007, "c": 9.341, "beta": 91.32}, "sites": [["V", "4e", 0.168, 0.0783, 0.3746], ["O", "4e", 0.2993, 0.1775, 0.942], ["F", "4e", 0.0486, 0.2217, 0.2126], ["F", "4e", 0.1498, 0.6406, 0.0428], ["F", "4e", 0.4027, 0.6055, 0.8118]]}}, "notes_on_the_results": {"notes": ["DFT reaches this structure both by itself and after a learned potential has taken the relaxation's first steps. No distortion of lower symmetry was looked for, except any that an order of spins or orbitals brings, so the crystal may be unstable against one.", "Through its 1 O and 5 F, V shares an edge with 1 V, and corners with 2 V (V–F–V 139°).", "The strongest bonds, judged by their lengths, form layers, and the shortest contact between those is O–F at 2.88 Å.", "Another structure of this formula, one from our own calculations in space group P-1, is level with the crystal, and its volume is about 2% smaller.", "The relaxed crystal is itself among the listed phases, one from our own calculations.", "No moments survive from a start with parallel spins.", "The band gap is indirect, from a point near k = (0.5, 0.39, 0) to the zone-boundary point k = (0.5, 0, 0). The least direct gap lies at a point near k = (0.5, 0.33, 0). Here k is in the reciprocal axes of the conventional cell."]}, "run_times": {"relaxation_and_ground_state": ["r²SCAN+rVV10 single point, 2 runs (20 atoms, 36 k-points, spin-polarised): 14 to 15 s each on 4 vCPUs (Intel Xeon 6975P-C).", "r²SCAN+rVV10 relaxation, 2 runs (20 atoms): 8 s (24 k-points, 6 steps) and 11 s (36 k-points, 11 steps) on 16 vCPUs.", "r²SCAN+rVV10 relaxation, 3 runs (20 atoms): from 7 s (36 k-points, 2 steps) to 15 s (24 k-points, 6 steps) on 4 vCPUs, summing to 31 s.", "r²SCAN+rVV10 single point with band energies, 2 runs (20 atoms, 36 k-points): 19 s (bands at 46 k-points) and 21 s (bands at 93 k-points) on 4 vCPUs (Intel Xeon).", "Together these used 12 vCPU-minutes."]}}